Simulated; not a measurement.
{"formula": "LiPuO3", "space_group": "Pnma", "property": "magnetic ground state among collinear orders", "method": {"name": "r²SCAN+U (U = 1 eV on Pu)", "program": "dft", "known_error": "Our tests don't give its error for the magnetic order of a compound of Np or Pu, and it can choose the wrong order, or give one to a crystal that really has none."}, "notes": ["The moments are spins alone, and a site's is that within a sphere whose radius is about 0.4 of its atom's shortest bond.", "A label such as O1 counts that element's sites, in the structure's order.", "The values with spin–orbit coupling rest on a further run, with no atom moved and the spins started along c. All the others leave it out. A small change in an actinide's spin doesn't show that the coupling matters little.", "The moments on plutonium are the spins alone, without the orbital moment, which opposes the spin and is usually as large or larger. The real moments on plutonium, and their order, may be quite different, or they may vanish."], "caution": "Some of these results are doubtful; see the notes after them.", "values": {"magnetic_order": "ferromagnetic", "kind_of_order_is_decided_in_this_method": true, "net_moment_μB_per_formula_unit": 3.0, "magnetisation_T": 0.55, "site_moments_μB": {"Pu": 2.77, "O1": -0.09, "O2": -0.08}, "with_spin_orbit": {"sizes_of_spin_moments_μB": {"Pu": 2.59}, "net_spin_moment_μB_per_formula_unit": 2.85}, "without_it_on_the_same_k_points": {"sizes_of_spin_moments_μB": {"Pu": 2.77}, "net_spin_moment_μB_per_formula_unit": 3.0}, "list_of_orders": [{"order": "parallel spins", "energy_meV_per_magnetic_atom": 0}, {"order": "spins opposed in 1/4 of the Pu–Pu pairs at 3.96 Å, none at 4.03 Å and half at 5.44 Å", "energy_meV_per_magnetic_atom": 5.7}, {"order": "spins opposed in none of the Pu–Pu pairs at 3.96 Å, half at 4.03 Å and none at 5.44 Å", "energy_meV_per_magnetic_atom": 7.8}, {"order": "spins opposed in half of the Pu–Pu pairs at 3.96 Å, none at 4.03 Å and all at 5.44 Å", "energy_meV_per_magnetic_atom": 10.4}, {"order": "spins opposed in all of the Pu–Pu pairs at 3.96 Å, none at 4.03 Å and none at 5.44 Å", "energy_meV_per_magnetic_atom": 21}]}, "structure": {"cell": {"a": 5.766, "b": 8.053, "c": 5.439}, "sites": [["Li", "4c", -0.0361, 0.25, 0.4915], ["Pu", "4a", 0, 0, 0], ["O", "4c", 0.4525, 0.25, 0.3683], ["O", "8d", 0.1906, 0.5688, 0.3347]], "relaxed_in": "r²SCAN+U (U = 1 eV on Pu)", "starting_structure": "a calculated one from the Open Quantum Materials Database"}, "ground_state": {"method": "r²SCAN+U", "program": "dft", "energy_above_hull_meV_per_atom": 107}, "notes_on_the_results": {"notes": ["By their coarse meshes of k-points, the list's energies can be several meV off.", "Another structure of this formula, one built by analogy with a form of LiUO₃, in space group R3c, lies 23 meV per atom below the crystal.", "This is the lowest state found from 18 collinear starts. The list's distances and energies, per Pu, are from rougher runs with fewer k-points, on the structure relaxed from parallel spins. With the two compared states relaxed and with the full k-points, the best other state of short period (spins opposed in half of the pairs at 3.96 Å, none at 4.03 Å and all at 5.44 Å) lies 10.0 meV per Pu higher. An order that turns over less often, as with two layers up and two down, or unevenly, as with one spin in four, lies closer to parallel spins, at +5.7 meV per Pu with the full k-points, but isn't counted as the best other state. At least one more order whose period is longer than the shortest in its direction lies closer too, and isn't counted either. The gap depends on the magnetic order: on the k-points of the final runs in r²SCAN+U, an order with opposed spins at +10.0 meV per Pu has a gap about 0.5 eV wider than the given order's. The list leaves out further states, from +11.1 up.", "The electrons with a U may settle in several states, and this is the lowest that a search found in this cell."]}}